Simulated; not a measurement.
{"formula": "Cs2SrCaF6", "space_group": "P4/mmm", "property": "Bader charges", "method": {"name": "r²SCAN, with Bader's analysis of the density", "program": "our DFT code", "known_error": "In our tests on over 100 crystals, our DFT code's and VASP's mean charges of an element differed by 0.01 e in the median, and by about 0.3 e at most, in perchlorates, where our DFT code's match a calculation with all the electrons."}, "notes": ["A Bader charge is not an oxidation state: in a salt it's usually smaller, and in an alloy it also counts how the atoms share the space.", "Our own script averages the atoms' charges, and gives any maximum of the density on a bond between two like atoms of a non-metal or metalloid to those atoms.", "The remaining notes are on the crystal's structure and ground state.", "The gap of a halide in r²SCAN is typically 25 to 35% too narrow, by our tests."], "structure": {"cell": {"a": 4.653, "c": 9.263}, "sites": [["Cs", "2g", 0, 0, 0.2575], ["Sr", "1c", 0.5, 0.5, 0], ["Ca", "1d", 0.5, 0.5, 0.5], ["F", "2e", 0, 0.5, 0.5], ["F", "2f", 0, 0.5, 0], ["F", "2h", 0.5, 0.5, 0.2608]], "relaxed_in": "r²SCAN", "starting_structure": "a calculated one from the Alexandria database"}, "values": {"mean_charges_e": {"Cs": 0.91, "Sr": 1.69, "Ca": 1.67, "F": -0.86}, "mean_basin_volumes_Å3": {"Cs": 34.9, "Sr": 16.0, "Ca": 11.8, "F": 17.2}}, "ground_state": {"method": "r²SCAN", "program": "our DFT code", "energy_above_hull_meV_per_atom": 21, "magnetic_order": "none"}, "run_times": {"this_property": ["Our DFT code, r²SCAN single point with Bader charges (10 atoms, 192 k-points): 16 s on 4 vCPUs (Intel Xeon)."]}}